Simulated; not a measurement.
{"material": "amorphous SiO₂/largely crystalline HfO₂ with an oxide layer of 75% C and 25% Ag", "family": "dipole layers between amorphous silica and largely crystalline hafnia", "design": {"dopant": "C", "codopant": "Ag", "share": 25}, "added_cations_1e14_per_cm2": {"Ag": 1.81, "C": 5.44}, "method": "Learned potentials made this structure. NEP89 quenched the two films, and PET-MAD relaxed them, and then, with every mass set to 25 u, melted the middle of the stack at 5000 K, held it at 3200 K for 4.5 ps, cooled it to 1400 K in 9 ps and then to 100 K, and relaxed it. r²SCAN at 500 eV (PAW, Γ point, dipole correction) then relaxed it for up to 12 steps, towards 0.12 eV/Å. Atoms tagged 0 stayed where the potentials put them, and those tagged 2 moved as one body. The undoped stacks' and crystalline oxides' values were calculated beforehand in the DFT code, with the same PAW files. A threshold shift is the vacuum step of a blank, which is the same stack with a layer of HfO₂, less this stack's. In trials with C alone, no chain of bonds joined the silica to the hafnia in 12 of 16 cells. The shift of such a cell is that of two separate faces with the oxide between them, and not of a bonded gate stack. About half of the carbon was free CO₂.", "check_against_measurements": "This method missed its check: for six elements, differences between mean shifts were 0.32 V off, where 0.25 was allowed and predicting no change gives 0.44. That supports a large change's direction, and not its size. The other quantities are unchecked. No measured shift was compared for Ag. No measured shift was compared for C.", "limits": "There is no silicon channel, gate metal or fixed charge, and the layer was put at the interface by hand. The potentials have no explicit long-range electrostatics. PET-MAD's energies favour large dipoles more than r²SCAN's do, so it probably exaggerates differences between layers. The slab's free faces can set its gap. The melt's height is fixed by an assumed volume for each oxide, which the added thickness mostly repeats.", "note": "This is one small glass. Its step scatters from glass to glass by 0.6 to 1.2 V, depending on the layer, so only the mean of many is a prediction. A state's shares are as the DFT code divides it among the atoms, and another division would give other shares.", "zero_of_the_shifts": "The blank only adds HfO₂ to HfO₂, which should shift nothing, yet its vacuum step lies 0.26 ± 0.05 V from that of the stack with no layer, for an unknown cause. So the zero of these shifts is unsure by about that much, and those from the blank were mostly more negative than the measured ones.", "threshold_shift_of_all_cells_V": {"mean": -0.97, "standard_error": 0.121, "cells": 117, "mean_from_the_stack_with_no_layer": -0.696}, "r2SCAN": {"vacuum_step_hafnia_less_silica_eV": 1.145, "slab_gap_eV": 2.103, "highest_filled_state_shares": {"O": 0.96, "Si": 0.0, "Hf": 0.04, "C": 0.0, "Ag": 0.0}, "lowest_empty_state_shares": {"O": 0.55, "Si": 0.13, "Hf": 0.03, "C": 0.03, "Ag": 0.26}, "threshold_shift_V": -2.737, "largest_force_left_eV_per_angstrom": 1.47, "dopants": {"Ag": {"effective_coordination_number": 4.21, "oxygen_bond_angstrom": 2.412, "share_of_its_oxygens_on_Si": 0.33, "share_of_its_oxygens_on_Hf": 0.67}, "C": {"effective_coordination_number": 2.33, "oxygen_bond_angstrom": 1.203, "share_of_its_oxygens_on_Si": 0.0, "share_of_its_oxygens_on_Hf": 0.5}}, "Si_O_Si_bridges": 47, "oxygens_on_one_Si": 2, "O_O_bonds": 0}, "structure_from_the_learned_potentials": {"cell_angstrom": [10.5, 10.5, 30.0], "elements": "O O O Si O Si O Si O O O Si Si O Si O Si O O Si O O O Si Si O O O Si Si O Si O Si O Si O Si O Si O O Si O Si O O O O Si O O O O O O O O O O Si O Si O Si O O O O O Si O O O O O Hf O Hf Hf Hf Hf O O O O Hf O O Hf O O Hf O O Hf O O Hf O O O Hf O O O O Hf O Hf Hf O O O Hf O Hf O Hf O Hf O O Hf O O O O O O O O O O Hf Hf O Hf O Hf O O Hf O C O C C O O O O C Ag O C O O O O O O C Ag O", "tags": "000101100101110000010110110111000110101010011011010010101100001101010001111121112211212122222212221121112121221222111212111222212112112122122112111111111111111111111", "positions_angstrom": [[5.747, 2.725, 7.707], [1.735, 3.892, 5.738], [0.318, 4.396, 7.884], [6.202, 3.112, 9.278], [6.294, 5.914, 7.567], [4.505, 4.057, 11.752], [1.123, 3.815, 10.132], [0.259, 4.372, 6.257], [9.318, 0.576, 5.476], [8.067, 5.533, 12.229], [5.131, 6.697, 5.471], [9.921, 8.687, 11.28], [0.559, 5.076, 9.297], [0.893, 2.107, 12.084], [8.843, 1.992, 6.136], [10.344, 5.91, 5.854], [7.461, 5.685, 8.669], [9.013, 8.357, 6.116], [1.593, 8.544, 7.84], [6.947, 8.903, 10.88], [6.5, 4.325, 5.516], [5.829, 8.981, 9.708], [10.174, 10.074, 12.168], [5.953, 2.95, 6.118], [1.745, 7.954, 9.329], [6.566, 7.791, 12.031], [3.918, 0.04, 8.703], [9.761, 5.571, 10.181], [9.632, 5.788, 11.784], [4.355, 8.976, 9.028], [9.634, 3.344, 5.647], [9.035, 6.769, 6.318], [1.346, 0.962, 8.509], [1.326, 3.664, 11.713], [5.311, 5.486, 11.973], [6.416, 5.857, 5.937], [0.613, 8.643, 10.226], [2.049, 9.017, 6.358], [6.761, 2.032, 10.396], [10.226, 0.905, 8.54], [6.959, 6.385, 10.02], [4.352, 7.884, 7.81], [3.193, 3.701, 6.466], [1.572, 6.339, 9.277], [6.685, 6.227, 11.608], [0.735, 9.336, 5.5], [3.176, 8.37, 9.986], [3.673, 10.212, 13.381], [9.304, 1.963, 7.705], [7.202, 1.378, 11.827], [8.743, 6.346, 7.891], [9.842, 10.011, 7.813], [0.165, 4.657, 12.46], [4.4, 3.028, 5.553], [8.514, 8.655, 10.47], [3.531, 5.275, 6.947], [4.928, 3.705, 10.169], [4.945, 3.13, 12.958], [7.236, 1.981, 5.801], [2.794, 10.474, 6.465], [9.833, 9.723, 6.213], [7.792, 6.409, 5.363], [10.146, 1.137, 11.63], [8.78, 1.863, 12.135], [3.943, 6.858, 6.573], [9.852, 1.012, 10.071], [7.516, 4.09, 8.986], [2.852, 4.136, 11.954], [2.828, 7.73, 5.76], [3.059, 2.506, 7.588], [2.815, 0.906, 7.818], [7.03, 10.306, 11.611], [3.859, 10.482, 19.972], [4.287, 1.581, 16.073], [9.927, 6.451, 19.308], [2.041, 8.311, 20.961], [0.448, 5.654, 24.207], [9.645, 4.119, 16.991], [5.356, 7.597, 17.54], [0.386, 2.281, 20.099], [2.199, 8.318, 23.102], [7.447, 5.655, 24.207], [6.684, 1.47, 13.344], [4.228, 2.244, 18.577], [7.449, 6.907, 22.623], [6.769, 0.378, 19.576], [9.198, 8.318, 23.105], [6.816, 1.193, 16.144], [7.446, 4.183, 22.819], [5.695, 3.067, 23.109], [0.447, 9.433, 22.819], [9.196, 4.507, 24.634], [7.449, 0.402, 24.213], [7.446, 1.656, 22.631], [4.03, 7.412, 18.889], [0.448, 0.401, 24.213], [5.702, 9.755, 24.634], [2.198, 4.505, 24.637], [0.005, 0.23, 17.813], [2.223, 2.78, 20.852], [7.45, 9.436, 22.816], [3.317, 7.882, 16.027], [7.536, 8.957, 19.833], [9.315, 1.837, 18.675], [5.692, 1.699, 24.585], [5.823, 8.488, 20.97], [2.196, 6.947, 24.575], [2.961, 2.724, 17.112], [5.697, 6.95, 24.577], [3.946, 5.654, 24.205], [5.721, 2.529, 14.759], [3.944, 4.181, 22.817], [9.196, 9.753, 24.637], [9.199, 1.697, 24.585], [0.349, 8.821, 19.997], [0.629, 3.928, 18.664], [3.935, 8.588, 20.42], [2.195, 1.695, 24.588], [5.601, 0.924, 17.697], [5.695, 4.509, 24.631], [8.319, 2.491, 16.872], [9.639, 1.084, 16.203], [3.75, 4.691, 17.553], [2.195, 3.064, 23.112], [0.447, 6.906, 22.622], [3.948, 6.907, 22.622], [2.2, 9.752, 24.632], [5.708, 2.767, 20.924], [9.2, 6.948, 24.579], [6.101, 8.06, 15.097], [0.463, 0.308, 20.062], [0.447, 1.654, 22.63], [1.787, 6.892, 14.6], [6.886, 2.656, 18.306], [9.196, 3.066, 23.111], [3.941, 1.832, 20.54], [3.944, 1.656, 22.63], [5.7, 8.318, 23.103], [9.207, 2.893, 20.98], [3.95, 0.402, 24.212], [3.952, 9.434, 22.818], [0.995, 9.012, 18.153], [7.48, 2.155, 20.171], [0.448, 4.181, 22.82], [2.727, 10.312, 14.044], [5.31, 9.539, 17.413], [4.462, 4.885, 16.52], [0.362, 3.979, 17.41], [1.292, 3.898, 16.529], [8.101, 5.072, 19.656], [9.097, 8.44, 20.964], [4.304, 4.038, 15.539], [7.16, 8.343, 14.723], [8.719, 0.596, 14.336], [1.59, 1.551, 17.939], [2.544, 7.372, 15.324], [9.044, 9.563, 18.64], [10.015, 7.32, 12.187], [1.779, 10.397, 14.708], [7.001, 7.552, 18.544], [5.286, 5.84, 16.401], [7.314, 3.572, 15.359], [9.009, 5.761, 19.489], [9.07, 3.714, 14.056], [8.225, 8.625, 14.373]]}, "structure_after_r2SCAN": {"cell_angstrom": [10.5, 10.5, 30.0], "elements": "O O O Si O Si O Si O O O Si Si O Si O Si O O Si O O O Si Si O O O Si Si O Si O Si O Si O Si O Si O O Si O Si O O O O Si O O O O O O O O O O Si O Si O Si O O O O O Si O O O O O Hf O Hf Hf Hf Hf O O O O Hf O O Hf O O Hf O O Hf O O Hf O O O Hf O O O O Hf O Hf Hf O O O Hf O Hf O Hf O Hf O O Hf O O O O O O O O O O Hf Hf O Hf O Hf O O Hf O C O C C O O O O C Ag O C O O O O O O C Ag O", "tags": "000101100101110000010110110111000110101010011011010010101100001101010001111121112211212122222212221121112121221222111212111222212112112122122112111111111111111111111", "positions_angstrom": [[5.747, 2.725, 7.707], [1.735, 3.892, 5.738], [0.318, 4.396, 7.884], [6.181, 3.137, 9.276], [6.294, 5.914, 7.567], [4.428, 4.147, 11.641], [1.037, 3.798, 10.112], [0.259, 4.372, 6.257], [9.318, 0.576, 5.476], [8.021, 5.553, 12.199], [5.131, 6.697, 5.471], [9.887, 8.742, 11.288], [0.519, 5.086, 9.3], [0.846, 2.16, 12.09], [8.843, 1.992, 6.136], [10.344, 5.91, 5.854], [7.461, 5.685, 8.669], [9.013, 8.357, 6.116], [1.593, 8.544, 7.84], [6.894, 8.992, 10.936], [6.5, 4.325, 5.516], [5.799, 9.009, 9.733], [10.187, 10.11, 12.172], [5.953, 2.95, 6.118], [1.71, 7.957, 9.336], [6.544, 7.825, 12.031], [3.918, 0.04, 8.703], [9.718, 5.602, 10.159], [9.576, 5.823, 11.767], [4.338, 8.974, 9.039], [9.634, 3.344, 5.647], [9.035, 6.769, 6.318], [1.346, 0.962, 8.509], [1.271, 3.706, 11.691], [5.252, 5.556, 11.884], [6.416, 5.857, 5.937], [0.557, 8.645, 10.202], [2.049, 9.017, 6.358], [6.691, 2.067, 10.408], [10.226, 0.905, 8.54], [6.966, 6.416, 10.0], [4.352, 7.884, 7.81], [3.193, 3.701, 6.466], [1.545, 6.34, 9.275], [6.658, 6.268, 11.588], [0.735, 9.336, 5.5], [3.146, 8.37, 9.981], [3.569, 10.63, 13.72], [9.304, 1.963, 7.705], [7.129, 1.457, 11.872], [8.743, 6.346, 7.891], [9.842, 10.011, 7.813], [0.155, 4.74, 12.419], [4.4, 3.028, 5.553], [8.46, 8.8, 10.508], [3.531, 5.275, 6.947], [4.883, 3.786, 10.068], [4.827, 3.176, 12.802], [7.236, 1.981, 5.801], [2.794, 10.474, 6.465], [9.833, 9.723, 6.213], [7.792, 6.409, 5.363], [10.104, 1.168, 11.64], [8.727, 1.865, 12.099], [3.943, 6.858, 6.573], [9.862, 1.017, 10.068], [7.516, 4.09, 8.986], [2.781, 4.247, 11.85], [2.828, 7.73, 5.76], [3.059, 2.506, 7.588], [2.815, 0.906, 7.818], [6.872, 10.376, 11.713], [3.875, 11.518, 19.554], [4.052, 2.167, 15.962], [10.485, 7.326, 19.18], [1.979, 9.304, 20.678], [0.267, 6.583, 23.904], [9.36, 4.817, 16.787], [5.117, 8.226, 17.328], [0.188, 3.089, 19.927], [2.018, 9.248, 22.799], [7.266, 6.584, 23.904], [6.63, 1.68, 13.376], [4.018, 3.293, 18.305], [7.267, 7.836, 22.32], [6.688, 1.1, 19.338], [9.016, 9.247, 22.802], [6.595, 1.729, 16.203], [7.264, 5.112, 22.516], [5.513, 3.996, 22.806], [0.265, 10.362, 22.516], [9.014, 5.436, 24.331], [7.267, 1.331, 23.91], [7.264, 2.585, 22.328], [3.905, 8.027, 18.768], [0.266, 1.33, 23.91], [5.521, 10.684, 24.332], [2.016, 5.434, 24.334], [-0.105, 1.011, 17.605], [2.006, 3.719, 20.581], [7.269, 10.365, 22.513], [2.905, 8.53, 16.102], [7.397, 9.659, 19.493], [9.139, 2.565, 18.505], [5.511, 2.628, 24.283], [5.648, 9.382, 20.647], [2.014, 7.876, 24.272], [2.761, 3.498, 16.814], [5.516, 7.879, 24.274], [3.765, 6.584, 23.902], [5.616, 2.9, 14.677], [3.762, 5.11, 22.514], [9.014, 10.682, 24.334], [9.018, 2.626, 24.283], [0.235, 9.623, 19.791], [0.493, 4.657, 18.316], [3.818, 9.536, 20.001], [2.013, 2.624, 24.285], [5.241, 1.593, 17.73], [5.513, 5.438, 24.328], [8.031, 3.146, 16.798], [9.506, 1.897, 16.003], [3.316, 5.61, 16.904], [2.014, 3.993, 22.809], [0.266, 7.835, 22.319], [3.766, 7.836, 22.319], [2.018, 10.682, 24.33], [5.535, 3.654, 20.653], [9.018, 7.877, 24.276], [6.121, 8.826, 15.052], [0.293, 1.127, 19.827], [0.266, 2.584, 22.327], [0.877, 7.571, 15.43], [6.644, 3.429, 18.206], [9.014, 3.996, 22.808], [3.751, 2.852, 20.263], [3.763, 2.585, 22.327], [5.519, 9.248, 22.8], [9.001, 3.8, 20.691], [3.768, 1.331, 23.91], [3.77, 10.364, 22.516], [0.955, 9.848, 17.956], [7.311, 2.887, 20.036], [0.266, 5.11, 22.517], [2.611, 10.892, 14.314], [4.934, 10.184, 17.413], [4.253, 5.622, 16.037], [0.106, 4.656, 17.101], [0.937, 4.483, 16.13], [8.456, 6.277, 19.643], [8.939, 9.189, 20.653], [4.296, 4.604, 15.23], [7.228, 8.782, 14.722], [8.506, 0.835, 14.469], [1.48, 2.306, 17.7], [1.881, 8.04, 15.801], [8.942, 10.267, 18.338], [9.946, 7.358, 12.163], [1.628, 11.135, 14.881], [6.829, 8.269, 18.188], [5.088, 6.577, 15.95], [7.19, 4.008, 15.102], [9.471, 6.781, 19.42], [9.468, 4.088, 14.4], [8.334, 8.778, 14.39]]}, "run_times": ["melt and quench of 2 cells with the learned potential PET-MAD, 64 runs (165 atoms): 2,186 to 5,695 s each on 4 vCPUs (AMD EPYC, Intel Xeon).", "r²SCAN relaxation, 126 runs (165 atoms): 220 to 1,682 s each on 16 vCPUs (AMD EPYC, Intel Xeon).", "HSE06 single point, 4 runs (165 atoms): 579 to 944 s each on 16 vCPUs (AMD EPYC, Intel Xeon)."]}